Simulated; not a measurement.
{"formula": "C13H9NO2", "space_group": "P2_1", "property": "electric field gradients and quadrupole couplings", "method": {"name": "r²SCAN+rVV10", "program": "dft", "known_error": "In our tests on 74 crystals, 83 quadrupole couplings of various elements lay typically 10% from the measured ones, and within 25% four times in five, though small ones can be far off."}, "notes": ["The gradients are for atoms at rest. Vzz is the tensor's principal value of largest size. A coupling is the size of eQVzz/h, for the isotope's tabulated quadrupole moment Q (Stone, IAEA, INDC(NDS)-0833, 2021). A site's number counts its element's sites in the structure's order.", "Our tests had no ²H, and no ¹⁴N in a molecule. Where water or a CH₃, NH₃ or NH₄ group turns, a measured coupling is an average, and can be far smaller.", "The remaining notes are on the crystal's structure and ground state.", "In a crystal of molecules, the gap in r²SCAN+rVV10 was typically 35 to 45% narrower than by G₀W₀ in our tests."], "caution": "Some of these results are doubtful; see the notes after them.", "values": {"sites": {"C1": {"Vzz_1e21_V_per_m2": 2.91, "asymmetry": 0.18}, "C2": {"Vzz_1e21_V_per_m2": 2.7, "asymmetry": 0.21}, "C3": {"Vzz_1e21_V_per_m2": -2.52, "asymmetry": 0.37}, "C4": {"Vzz_1e21_V_per_m2": -2.64, "asymmetry": 0.49}, "C5": {"Vzz_1e21_V_per_m2": 2.86, "asymmetry": 0.17}, "C6": {"Vzz_1e21_V_per_m2": 1.68, "asymmetry": 0.14}, "C7": {"Vzz_1e21_V_per_m2": 2.28, "asymmetry": 0.71}, "C8": {"Vzz_1e21_V_per_m2": -3.17, "asymmetry": 0.97}, "C9": {"Vzz_1e21_V_per_m2": 2.86, "asymmetry": 0.2}, "C10": {"Vzz_1e21_V_per_m2": 2.22, "asymmetry": 0.38}, "C11": {"Vzz_1e21_V_per_m2": 2.0, "asymmetry": 0.25}, "C12": {"Vzz_1e21_V_per_m2": 2.8, "asymmetry": 0.15}, "C13": {"Vzz_1e21_V_per_m2": -3.46, "asymmetry": 0.35}, "H1": {"Vzz_1e21_V_per_m2": 2.75, "asymmetry": 0.13, "isotope": "2H", "quadrupole_coupling_size_MHz": 0.19, "highest_NQR_line_MHz": 0.149}, "H2": {"Vzz_1e21_V_per_m2": 2.84, "asymmetry": 0.08, "isotope": "2H", "quadrupole_coupling_size_MHz": 0.197, "highest_NQR_line_MHz": 0.151}, "H3": {"Vzz_1e21_V_per_m2": 2.9, "asymmetry": 0.1, "isotope": "2H", "quadrupole_coupling_size_MHz": 0.2, "highest_NQR_line_MHz": 0.155}, "H4": {"Vzz_1e21_V_per_m2": 2.89, "asymmetry": 0.06, "isotope": "2H", "quadrupole_coupling_size_MHz": 0.2, "highest_NQR_line_MHz": 0.153}, "H5": {"Vzz_1e21_V_per_m2": 3.01, "asymmetry": 0.06, "isotope": "2H", "quadrupole_coupling_size_MHz": 0.208, "highest_NQR_line_MHz": 0.159}, "H6": {"Vzz_1e21_V_per_m2": 2.88, "asymmetry": 0.06, "isotope": "2H", "quadrupole_coupling_size_MHz": 0.199, "highest_NQR_line_MHz": 0.152}, "H7": {"Vzz_1e21_V_per_m2": 2.89, "asymmetry": 0.06, "isotope": "2H", "quadrupole_coupling_size_MHz": 0.2, "highest_NQR_line_MHz": 0.153}, "H8": {"Vzz_1e21_V_per_m2": 3.02, "asymmetry": 0.06, "isotope": "2H", "quadrupole_coupling_size_MHz": 0.209, "highest_NQR_line_MHz": 0.16}, "H9": {"Vzz_1e21_V_per_m2": 2.89, "asymmetry": 0.06, "isotope": "2H", "quadrupole_coupling_size_MHz": 0.2, "highest_NQR_line_MHz": 0.153}, "O1": {"Vzz_1e21_V_per_m2": -13.3, "asymmetry": 0.28, "isotope": "17O", "quadrupole_coupling_size_MHz": 8.24, "highest_NQR_line_MHz": 2.44}, "O2": {"Vzz_1e21_V_per_m2": 15.7, "asymmetry": 0.22, "isotope": "17O", "quadrupole_coupling_size_MHz": 9.7, "highest_NQR_line_MHz": 2.88}, "N": {"Vzz_1e21_V_per_m2": -3.87, "asymmetry": 0.16, "Vzz_axis": "at 89° to its shortest bond (to C)", "isotope": "14N", "quadrupole_coupling_size_MHz": 1.91, "highest_NQR_line_MHz": 1.51}}}, "structure": {"cell": {"a": 5.839, "b": 3.732, "c": 21.518, "beta": 91.01}, "sites": [["C", "2a", 0.0071, 0, 0.0965], ["C", "2a", 0.0391, 0.0977, 0.1581], ["C", "2a", 0.063, 0.3705, 0.4009], ["C", "2a", 0.1296, 0.301, 0.2885], ["C", "2a", 0.1789, 0.0581, 0.0536], ["C", "2a", 0.1922, 0.5147, 0.4495], ["C", "2a", 0.245, 0.258, 0.1781], ["C", "2a", 0.2786, 0.3644, 0.2428], ["C", "2a", 0.3833, 0.2158, 0.0731], ["C", "2a", 0.3903, 0.5789, 0.362], ["C", "2a", 0.3976, 0.6464, 0.4254], ["C", "2a", 0.417, 0.3155, 0.1347], ["C", "2a", 0.4574, 0.1628, 0.6869], ["H", "2a", 0.0307, 0.6618, 0.7179], ["H", "2a", 0.0968, 0.5478, 0.8093], ["H", "2a", 0.1023, 0.7417, 0.601], ["H", "2a", 0.1531, 0.3758, 0.918], ["H", "2a", 0.1401, 0.5219, 0.4973], ["H", "2a", 0.152, 0.9787, 0.0056], ["H", "2a", 0.4241, 0.9414, 0.8506], ["H", "2a", 0.4653, 0.2795, 0.5497], ["H", "2a", 0.518, 0.2622, 0.0399], ["O", "2a", 0.2805, 0.3327, 0.6817], ["O", "2a", 0.4819, 0.5411, 0.2545], ["N", "2a", 0.1844, 0.4089, 0.3481]], "relaxed_in": "r²SCAN+rVV10", "starting_structure": "a measured one from the Crystallography Open Database"}, "ground_state": {"method": "r²SCAN+rVV10", "program": "dft", "energy_above_hull_meV_per_atom": 237, "magnetic_order": "none"}, "notes_on_the_results": {"notes": ["By Löwdin's projections, N's p orbital along the axis of Vzz holds 1.43 electrons, and the two across it 1.20 each on average. These counts move charge from anions to cations, so they compare only between sites with like neighbours, and to about 0.03 electron. In our tests such counts followed large changes of a gradient, but not always those of about 10%.", "Where the asymmetry is near 1, Vzz's sign and axis say little."]}, "run_times": {"this_property": ["r²SCAN+rVV10 single point with electric field gradients (50 atoms, 80 k-points): 21 s on 16 vCPUs (Intel Xeon).", "r²SCAN+rVV10 single point (50 atoms, 80 k-points): 32 s on 16 vCPUs (Intel Xeon).", "Together these used 14 vCPU-minutes."]}}